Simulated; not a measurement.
{"formula": "CaScPu2O8", "space_group": "Pmmn", "property": "refractive index and optical absorption", "method": {"name": "r²SCAN by independent particles, moved to HSE06's gap, without excitons, local fields, phonons or spin–orbit coupling", "program": "dft", "known_error": "We have no test on magnets, and in our tests on 54 other crystals with direct gaps over 1.2 eV, it missed the refractive index measured below the gap by 3% on average."}, "notes": ["Spin–orbit coupling, which is left out, splits a partly filled f shell, and may change the gap and this spectrum markedly.", "The onsets share the error of HSE06's gap. We have no test on such magnets, and in our tests on four magnetic dioxides of actinides HSE06 missed the measured gap by 0.3 eV on average.", "Coordinates of k are in the reciprocal axes of the conventional cell.", "The remaining notes are on the crystal's structure and ground state.", "A partly filled 5f shell has several states in r²SCAN, and a calculation can end in one that is up to 0.1 eV per atom above the lowest, with another gap and another ranking of the magnetic orders. An order of the 5f electrons can distort a crystal far more here than it really does: in our tests it strained a cubic one by 3.5%.", "r²SCAN puts the filled 5f levels of plutonium too high and the empty ones too low, so the real gap may be much wider than r²SCAN's, as it was by 1.5 to 2 eV in our tests of three dioxides.", "With spin–orbit coupling a gap in r²SCAN is usually too narrow, so it needn't be nearer the real one than the gap without.", "r²SCAN can choose the wrong magnetic order, or give one to a crystal that really has none."], "caution": "Some of these results are doubtful; see the notes after them.", "values": {"refractive_index_at_long_wavelengths": 2.21, "electronic_permittivity": 4.89, "refractive_index_at_589_nm": 2.36, "refractive_index_at_589_nm_by_polarisation": {"along a": 2.31, "along b": 2.08, "along c": 2.66}, "birefringence_at_long_wavelengths": 0.391, "birefringence_at_589_nm": 0.579, "abbe_number": null, "onset_of_direct_absorption_at_1_per_μm_eV": 2.69, "onset_above_band_gap_eV": 0.05, "onset_of_direct_absorption_at_10_per_μm_eV": 2.78, "direct_absorption_at_589_nm_per_μm": 0, "efficiency_of_an_ideal_solar_cell_0.5_μm_thick_by_direct_absorption_percent": 8.9}, "structure": {"origin_choice": 2, "cell": {"a": 6.826, "b": 7.02, "c": 6.946}, "sites": [["Ca", "2a", 0.25, 0.25, 0.0045], ["Sc", "2a", 0.25, 0.25, 0.4881], ["Pu", "2b", 0.25, 0.75, 0.2532], ["Pu", "2b", 0.25, 0.75, 0.7467], ["O", "4e", 0.25, 0.5561, 0.5209], ["O", "4e", 0.25, 0.5711, 0.9773], ["O", "4f", 0.0291, 0.25, 0.7367], ["O", "4f", 0.0561, 0.25, 0.2722]], "relaxed_in": "r²SCAN", "starting_structure": "a calculated one from the Alexandria database"}, "ground_state": {"method": "r²SCAN", "program": "dft", "energy_above_hull_meV_per_atom": 75, "magnetic_order": "ferromagnetic", "kind_of_order_is_decided_in_this_method": false}, "notes_on_the_results": {"notes": ["Every transition is moved up by 1.78 eV, which makes the least direct gap 2.66 eV, as in HSE06. The band gap in HSE06 is 2.64 eV, and without phonons nothing is absorbed between the two.", "The transition across r²SCAN's least direct gap, at a point near k = (0.47, 0, 0), is forbidden or nearly so: its Kane energy 2|p|²/m is under 0.01 eV. The first transition at that point whose mean Kane energy is 1 eV or more lies 2.93 eV higher.", "The polarisations' onsets lie close together: their spread, from where one reaches 1 per μm to where all do, is 0.01 eV.", "Up to 10 eV, the mean ε₂, smoothed by 0.1 eV, has peaks of 3.5 at 2.9 eV, 2.5 at 3.7 eV, 4.8 at 6.5 eV and 5.3 at 8.0 eV.", "The mean index rises by 0.2400 from 656 to 486 nm, for an Abbe number of 5.7, which doesn't count, since the crystal absorbs at or near those wavelengths.", "Sunlight (AM1.5G) offers 4.6 mA/cm² above the band gap of 2.64 eV, of which a film 500 nm thick on a mirror, with no reflection at its front, absorbs 4.2. With only the radiative loss of a perfect absorber with that gap, a film's efficiency would be 8.9%. That is as uncertain as the absorption near the edge.", "The shift exceeds the gap that it corrects, so the strength of the absorption near the edge is uncertain. Where that absorption is strong, the index is uncertain too, even at long wavelengths. In a magnet one shift for all transitions is crude, and those within an ion's own shell, which colour many such crystals, are missing. With Pu, spin–orbit coupling could lower the edge by anything from almost nothing to about 1.2 eV, and no value from this spectrum is corrected for that. If p, d or f levels of Pu form a band edge, spin–orbit coupling mixes them, which can brighten a weak or forbidden transition, though not one that parity forbids. r²SCAN misplaces the f levels of Pu, so the transitions from or to them are unreliable.", "The remaining notes are on the crystal's structure and ground state.", "The crystal's relaxation began in space group Cmmm with 12 atoms in the primitive cell, and didn't keep that symmetry.", "The ground state's moments on plutonium are the spins alone, without the orbital moments that spin–orbit coupling brings. The real moments on plutonium, and their order, may be quite different, or they may vanish.", "The magnetic order is undecided, since an order that lay near or below parallel spins in rougher runs has no final run on this structure."]}, "run_times": {"this_property": ["HSE06 single point with band energies, 2 runs (24 atoms, 3×3×3 k-mesh, bands at 9 k-points, spin-polarised): 7.5 to 14 min each on 16 vCPUs (Intel Xeon).", "PBEsol+U single point, 2 runs (24 atoms, 8 k-points, spin-polarised): 29 to 31 s each on 4 vCPUs (Intel Xeon).", "PBEsol+U search for the lowest filling of the orbitals (24 atoms, 8 k-points, spin-polarised, light settings): 5.9 min on 4 vCPUs (Intel Xeon).", "r²SCAN single point with independent-particle optics, 2 runs (24 atoms, 108 k-points, spin-polarised): 91 s (1 k-point for the optics, 99 empty bands) and 22 min (140 empty bands, k·p interpolation between the k-points) on 16 vCPUs (Intel Xeon).", "Together these used 12 vCPU-hours."]}}